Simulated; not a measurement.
{"formula": "TlBeInF4", "space_group": "P2_1/m", "property": "relaxed structure and formation energy", "method": {"name": "r²SCAN", "program": "our DFT code", "known_error": "On oxides and halides in our tests, it missed measured formation enthalpies by 0.07 eV per atom and volumes by 1% on average. Its competing phases and elements may have used any of our builds. Put on one zero, their energies agreed within 0.13 meV per atom in nine of ten, but about one magnetic run in fifty ended in another state."}, "notes": ["A learned potential took the relaxation's first steps, and DFT finished it. No distortion of lower symmetry was looked for, except any that an order of spins or orbitals brings, so the crystal may be unstable against one.", "The values with spin–orbit coupling rest on a further run, with no atom moved. All the others leave it out. In our tests on six compounds, our DFT code and VASP differed by 0.01 eV per atom on average in the coupling's effect on the formation energy.", "The hull is built from a list of measured and predicted phases of these elements, in the same method. Most of those were relaxed by a learned potential and then loosely by DFT, which in a few left the potential's cell as it was.", "Without spin–orbit coupling, which lowers free atoms of Tl, Pb, Bi and Po, the cohesive energy is too high.", "A label such as F1 counts that element's sites, in the structure's order.", "Our list of phases has no other structure of this formula, so none was compared.", "Without spin–orbit coupling, the gap in r²SCAN of a halide of Tl or Pb is typically about 10% too narrow.", "With spin–orbit coupling a gap in r²SCAN is usually too narrow, so it needn't be nearer the real one than the gap without."], "structure": {"cell": {"a": 5.9, "b": 5.616, "c": 7.173, "beta": 101.07}, "sites": [["Tl", "2e", 0.2191, 0.25, 0.0932], ["Be", "2e", 0.4974, 0.25, 0.7184], ["In", "2e", 0.8302, 0.25, 0.4335], ["F", "2e", 0.4588, 0.25, 0.4978], ["F", "2e", 0.7617, 0.25, 0.7915], ["F", "4f", 0.3877, 0.0246, 0.7921]], "relaxed_in": "r²SCAN", "before_relaxation": {"source": "a calculated one from the Alexandria database", "space_group": "P2_1/m", "cell": {"a": 5.927, "b": 5.776, "c": 7.486, "beta": 101.12}, "sites": [["Tl", "2e", 0.2271, 0.25, 0.0879], ["Be", "2e", 0.4958, 0.25, 0.7203], ["In", "2e", 0.8251, 0.25, 0.4379], ["F", "2e", 0.4485, 0.25, 0.5065], ["F", "2e", 0.7623, 0.25, 0.7895], ["F", "4f", 0.3862, 0.0286, 0.7932]]}}, "values": {"formation_energy_eV_per_atom": -2.599, "energy_above_hull_meV_per_atom": 20, "cohesive_energy_eV_per_atom": 4.28, "band_gap_eV": 2.08, "gap_is_direct": false, "least_direct_gap_eV": 2.42, "density_g_per_cm3": 5.76, "volume_Å3_per_atom": 16.66, "magnetic_order": "none", "formation_energy_with_spin_orbit_eV_per_atom": -2.569, "band_gap_with_spin_orbit_eV": 1.95, "least_direct_gap_with_spin_orbit_eV": 2.36, "dimensions_of_bonding": 3, "is_polar": false, "nearest_neighbours_Å": {"Be–F": 1.55, "In–F": 2.32, "Tl–F": 2.78}, "neighbours": {"Tl": "8 F at 2.78 to 3.12 Å", "Be": "4 F (1 at 1.55 and 3 at 1.56 Å) [BeF₄ tetrahedron]", "In": "4 F (1 at 2.32, 2 at 2.42 and 1 at 2.67 Å) [InF₄, all to one side, with angles of 59, 74, 79 and 119°]", "F1": "1 Be at 1.56 Å, 1 In at 2.32 Å and 1 Tl at 2.97 Å", "F2": "1 Be at 1.55 Å, 1 In at 2.67 Å and 3 Tl (2 at 2.92 and 1 at 3.12 Å)", "F3": "1 Be at 1.56 Å, 1 In at 2.42 Å and 2 Tl at 2.78 and 2.84 Å"}, "shortest_distances_of_other_pairs_Å": {"Be–In": 3.09, "Tl–Be": 3.41, "In–In": 3.47, "Tl–In": 3.66, "Tl–Tl": 3.88}, "lowest_mixture_of_other_formulas": [{"formula": "TlBeF3", "space_group": "Pnma", "share_of_atoms": 0.595, "formation_energy_eV_per_atom": -2.912, "structure_is_from": "Alexandria"}, {"formula": "TlIn2F7", "space_group": "Cmmm", "share_of_atoms": 0.238, "formation_energy_eV_per_atom": -2.666, "structure_is_from": "Alexandria"}, {"formula": "In", "share_of_atoms": 0.095}, {"formula": "BeF2", "space_group": "P3_121", "share_of_atoms": 0.071, "formation_energy_eV_per_atom": -3.503, "structure_is_from": "the Materials Project"}], "energy_above_that_mixture_meV_per_atom": 20}, "notes_on_the_results": {"notes": ["Through its 8 F, Tl shares a face with 1 In, edges with 4 Tl and 3 Be, and corners with 2 Tl, 2 Be and 5 In. Through its 4 F, Be shares edges with 3 Tl and 1 In, and corners with 2 Tl and 2 In. Through its 4 F, In shares a face with 1 Tl, an edge with 1 Be, and corners with 5 Tl and 2 Be.", "The formation energy is relative to hcp Tl, hcp Be, tetragonal In and F₂ molecules.", "No moments survive from a start with parallel spins.", "The band gap is indirect, from the zone-boundary point k = (0, 0, 0.5) to a point near k = (0, 0.16, 0). The least direct gap lies at a point near k = (0.29, 0, −0.44). Here k is in the reciprocal axes of the conventional cell."]}, "run_times": {"relaxation_and_ground_state": ["The learned potential PET-MAD, first guess at the structure, which DFT may not use (14 atoms): 19 s on 4 vCPUs (AMD EPYC).", "Our DFT code, r²SCAN single point, 2 runs (14 atoms): 9 s (30 k-points) and 13 s (40 k-points, spin-polarised) on 4 vCPUs (Intel Xeon).", "Our DFT code, r²SCAN relaxation (14 atoms, 40 k-points, 9 steps): 21 s on 4 vCPUs (Intel Xeon).", "Our DFT code, r²SCAN relaxation (14 atoms, 160 k-points, 2 steps): 10 s on 16 vCPUs (Intel Xeon).", "Our DFT code, r²SCAN single point with band energies (14 atoms, 40 k-points, bands at 103 k-points): 8 s on 16 vCPUs (Intel Xeon).", "Our DFT code, r²SCAN single point with band energies (14 atoms, 40 k-points, bands at 56 k-points): 19 s on 4 vCPUs (Intel Xeon).", "Our DFT code, r²SCAN+SOC single point with band energies, 2 runs (14 atoms, 30 k-points): 8 s (with a search for the band edges over many further k-points) and 10 s (bands at 16 k-points) on 16 vCPUs (Intel Xeon).", "Together these used 15 vCPU-minutes."]}}